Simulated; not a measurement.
{"formula": "CaLaNS", "space_group": "R3m", "property": "refractive index and optical absorption", "method": {"name": "r²SCAN by independent particles, moved to HSE06's gap, without excitons, local fields, phonons or spin–orbit coupling", "program": "dft", "known_error": "In our tests on 54 crystals with direct gaps over 1.2 eV, it missed the refractive index measured below the gap by 3% on average, while Abbe numbers were about a quarter too high, and absorption near the edge was often only half the measured."}, "notes": ["r²SCAN misplaces the f levels of La, so the transitions from or to them are unreliable.", "The onsets share the error of HSE06's gap. In our tests on 150 semiconductors to which it gave 1 to 4 eV, HSE06 missed the measured gap by 0.3 eV on average, and was up to about 1 eV too narrow in ionic ones.", "Coordinates of k are in the reciprocal axes of the conventional cell.", "The remaining notes are on the crystal's structure and ground state.", "The gap in r²SCAN is typically 20 to 30% too narrow, by our tests."], "caution": "Some of these results are doubtful; see the notes after them.", "values": {"refractive_index_at_long_wavelengths": 2.41, "electronic_permittivity": 5.83, "refractive_index_at_589_nm": 2.57, "refractive_index_at_589_nm_by_polarisation": {"across c": 2.6, "along c": 2.51}, "birefringence_at_long_wavelengths": 0.071, "birefringence_at_589_nm": 0.09, "abbe_number": 11, "onset_of_direct_absorption_at_1_per_μm_eV": 2.97, "onset_above_band_gap_eV": 0.08, "onset_of_direct_absorption_at_10_per_μm_eV": 3.44, "direct_absorption_at_589_nm_per_μm": 0, "efficiency_of_an_ideal_solar_cell_0.5_μm_thick_by_direct_absorption_percent": 4.7}, "structure": {"cell": {"a": 3.855, "c": 19.351}, "sites": [["Ca", "3a", 0, 0, 0], ["La", "3a", 0, 0, 0.4754], ["N", "3a", 0, 0, 0.7494], ["S", "3a", 0, 0, 0.2471]], "relaxed_in": "r²SCAN", "starting_structure": "a calculated one from the Alexandria database"}, "ground_state": {"method": "r²SCAN", "program": "dft", "energy_above_hull_meV_per_atom": 65, "magnetic_order": "none"}, "notes_on_the_results": {"notes": ["Every transition is moved up by 0.66 eV, which makes the least direct gap 2.96 eV, as in HSE06. The band gap in HSE06 is 2.89 eV, and without phonons nothing is absorbed between the two.", "The transition across r²SCAN's least direct gap, at the zone-boundary point k = (0, 0.5, 1), is weak: its Kane energy 2|p|²/m is 0.54 eV, as a mean over polarisations (0.82 across c and 0.00 along c). The first transition at that point whose mean Kane energy is 1 eV or more lies 0.58 eV higher.", "Some polarisation reaches 1 per μm at 2.96 eV, and at 3.06 eV all of them do, a spread of 0.10 eV. By axis, it is first reached at 2.96 eV across c and 3.06 eV along c.", "Up to 10 eV, the mean ε₂, smoothed by 0.1 eV, has peaks of 5.5 at 4.4 eV, 8.1 at 5.8 eV, 7.7 at 7.8 eV and 4.7 at 9.7 eV.", "Sunlight (AM1.5G) offers 2.5 mA/cm² above the band gap of 2.89 eV, of which a film 500 nm thick on a mirror, with no reflection at its front, absorbs 2.0 by direct transitions. With only the radiative loss of a perfect absorber with that gap, a film's efficiency would be 4.7%.", "Spin–orbit coupling, which is left out, narrows the band gap by 0.05 eV, and may move the onsets by as much."]}, "run_times": {"this_property": ["HSE06 single point with band energies (4 atoms, 108 k-points, bands at 2 k-points): 10 s on 16 vCPUs (AMD EPYC).", "r²SCAN single point with independent-particle optics (4 atoms, 242 k-points, 121-point k-mesh for the optics, 50 bands, k·p interpolation between the k-points): 18 s on 4 vCPUs (AMD EPYC).", "r²SCAN single point with independent-particle optics (4 atoms, 242 k-points, 1 k-point for the optics, 25 empty bands): 6 s on 4 vCPUs (AMD EPYC).", "Together these used 4.3 vCPU-minutes."]}}